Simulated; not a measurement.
{"formula": "K2Sn2Ge2O7", "space_group": "P-3m1", "property": "electric field gradients and quadrupole couplings", "method": {"name": "r²SCAN", "program": "dft", "known_error": "In our tests on 74 crystals, 83 quadrupole couplings of various elements lay typically 10% from the measured ones, and within 25% four times in five, though small ones can be far off."}, "notes": ["The gradients are for atoms at rest. Vzz is the tensor's principal value of largest size. A coupling is the size of eQVzz/h, for the isotope's tabulated quadrupole moment Q (Stone, IAEA, INDC(NDS)-0833, 2021). A site's number counts its element's sites in the structure's order.", "Spin–orbit coupling is left out, which can move the gradients at and beside Sn. In our tests it moved some heavy elements' by next to nothing, and Bi's in Bi₂Se₃ by over half.", "The remaining notes are on the crystal's structure and ground state.", "The gap in r²SCAN is typically 20 to 30% too narrow, by our tests."], "values": {"sites": {"K": {"Vzz_1e21_V_per_m2": 0.64, "asymmetry": 0.0, "Vzz_axis": "along c", "isotope": "39K", "quadrupole_coupling_size_MHz": 0.937, "highest_NQR_line_MHz": 0.469}, "Sn": {"Vzz_1e21_V_per_m2": -25.8, "asymmetry": 0.0}, "Ge": {"Vzz_1e21_V_per_m2": 7.74, "asymmetry": 0.0, "isotope": "73Ge", "quadrupole_coupling_size_MHz": 36.7, "highest_NQR_line_MHz": 6.11}, "O1": {"Vzz_1e21_V_per_m2": 13.8, "asymmetry": 0.0, "isotope": "17O", "quadrupole_coupling_size_MHz": 8.52, "highest_NQR_line_MHz": 2.56}, "O2": {"Vzz_1e21_V_per_m2": 9.02, "asymmetry": 0.52, "isotope": "17O", "quadrupole_coupling_size_MHz": 5.58, "highest_NQR_line_MHz": 1.6}}}, "structure": {"cell": {"a": 5.713, "c": 7.824}, "sites": [["K", "2d", "1/3", "2/3", 0.4082], ["Sn", "2d", "1/3", "2/3", 0.8698], ["Ge", "2c", 0, 0, 0.2244], ["O", "1a", 0, 0, 0], ["O", "6i", 0.1675, 0.8325, 0.7054]], "relaxed_in": "r²SCAN", "starting_structure": "a calculated one, made by putting other elements into a structure from the Materials Project or the Crystallography Open Database and relaxing it with the learned potential PET-OMat"}, "ground_state": {"method": "r²SCAN", "program": "dft", "energy_above_hull_meV_per_atom": 0, "magnetic_order": "none"}, "notes_on_the_results": {"notes": ["The remaining notes are on the crystal's structure and ground state.", "The crystal's relaxation began in space group P-3 with 13 atoms in the primitive cell, and ended within 0.03 Å of the higher symmetry of space group P-3m1."]}, "run_times": {"this_property": ["r²SCAN single point with electric field gradients (13 atoms, 240 k-points): 12 s on 4 vCPUs (Intel Xeon)."]}}